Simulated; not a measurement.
{"formula": "Ba4LaTiNb3O15", "space_group": "P3m1", "property": "Bader charges", "method": {"name": "r²SCAN, with Bader's analysis of the density", "program": "our DFT code", "known_error": "In our tests on over 100 crystals, our DFT code's and VASP's mean charges of an element differed by 0.01 e in the median, and by about 0.3 e at most, in perchlorates, where our DFT code's match a calculation with all the electrons."}, "notes": ["Sites are numbered by element in the order of the structure's list, and are given only where an element's atoms differ by 0.05 e or more.", "A Bader charge is not an oxidation state: in a salt it's usually smaller, and in an alloy it also counts how the atoms share the space.", "Our own script averages the atoms' charges, and gives any maximum of the density on a bond between two like atoms of a non-metal or metalloid to those atoms.", "The remaining notes are on the crystal's structure and ground state.", "In a wide-gap oxide of Ti, V, Nb, Ta, Mo or W, the gap in r²SCAN is typically 0 to 15% below the measured edge of absorption, by our tests."], "caution": "The crystal's structure or ground state is in some doubt; see the notes after the results.", "values": {"mean_charges_e": {"Ba": 1.59, "La": 2.22, "Ti": 2.31, "Nb": 2.8, "O": -1.29}, "charges_of_unlike_sites_e": {"O1": -1.31, "O2": -1.3, "O3": -1.25, "O4": -1.23, "O5": -1.34}, "mean_basin_volumes_Å3": {"Ba": 20.8, "La": 19.5, "Ti": 7.1, "Nb": 9.0, "O": 12.8}}, "structure": {"cell": {"a": 5.74, "c": 11.538}, "sites": [["Ba", "1a", 0, 0, 0], ["Ba", "1a", 0, 0, 0.3754], ["Ba", "1b", "1/3", "2/3", 0.5874], ["Ba", "1c", "2/3", "1/3", 0.7924], ["La", "1b", "1/3", "2/3", 0.2362], ["Ti", "1b", "1/3", "2/3", 0.9057], ["Nb", "1a", 0, 0, 0.6933], ["Nb", "1c", "2/3", "1/3", 0.1094], ["Nb", "1c", "2/3", "1/3", 0.4725], ["O", "3d", 0.1651, 0.8349, 0.7879], ["O", "3d", 0.4958, 0.5042, 0.9874], ["O", "3d", 0.5002, 0.4998, 0.3921], ["O", "3d", 0.8316, 0.1684, 0.1847], ["O", "3d", 0.8343, 0.1657, 0.5889]], "relaxed_in": "r²SCAN", "starting_structure": "a calculated one from the Alexandria database"}, "ground_state": {"method": "r²SCAN", "program": "our DFT code", "energy_above_hull_meV_per_atom": 40, "magnetic_order": "none"}, "notes_on_the_results": {"notes": ["The remaining notes are on the crystal's structure and ground state.", "Another structure of this formula, one from the Materials Project in space group P3m1 too but with its atoms arranged differently, lies 25 meV per atom below the crystal."]}, "run_times": {"this_property": ["Our DFT code, r²SCAN single point with Bader charges (24 atoms, 196 k-points): 19 s on 16 vCPUs (AMD EPYC)."]}}